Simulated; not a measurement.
{"formula": "C12H44Cl6N6O4", "space_group": "P-1", "property": "band gap", "method": {"name": "HSE06, without phonons or spin–orbit coupling, but for the values that name the coupling", "program": "dft", "known_error": "In our tests on crystals of molecules or rare-gas atoms, HSE06's gap was 2 to 4.6 eV narrower than our G₀W₀'s and 3.8 narrower than one measured band gap, though 0.3 above one edge of absorption."}, "notes": ["Coordinates of k are in the reciprocal axes of the conventional cell."], "values": {"band_gap_eV": 6.73, "gap_type": "indirect", "valence_top_at": "zone-boundary point k = (0.5, 0.5, 0.5)", "conduction_bottom_at": "Γ", "least_direct_gap_eV": 6.83, "least_direct_gap_at": "Γ", "band_gap_with_spin_orbit_eV": 6.73}, "structure": {"cell": {"a": 7.245, "b": 8.008, "c": 11.221, "alpha": 87.73, "beta": 77.83, "gamma": 88.61}, "sites": [["C", "2i", 0.0788, 0.1666, 0.2517], ["C", "2i", 0.1098, 0.7679, 0.7699], ["C", "2i", 0.1672, 0.6114, 0.5731], ["C", "2i", 0.2993, 0.7445, 0.5051], ["C", "2i", 0.3245, 0.9453, 0.1884], ["C", "2i", 0.3705, 0.9132, 0.3124], ["H", "2i", 0.0204, 0.3032, 0.8655], ["H", "2i", 0.0285, 0.9177, 0.2339], ["H", "2i", 0.0235, 0.6345, 0.5598], ["H", "2i", 0.0762, 0.1448, 0.3487], ["H", "2i", 0.0691, 0.5142, 0.7503], ["H", "2i", 0.1034, 0.7394, 0.8666], ["H", "2i", 0.1156, 0.0217, 0.1006], ["H", "2i", 0.1177, 0.7891, 0.3873], ["H", "2i", 0.1603, 0.5843, 0.0999], ["H", "2i", 0.1917, 0.2534, 0.2143], ["H", "2i", 0.2214, 0.8582, 0.7384], ["H", "2i", 0.2123, 0.4863, 0.5424], ["H", "2i", 0.2723, 0.8655, 0.5475], ["H", "2i", 0.2975, 0.5746, 0.719], ["H", "2i", 0.2719, 0.3859, 0.9583], ["H", "2i", 0.3029, 0.66, 0.3325], ["H", "2i", 0.3458, 0.833, 0.1352], ["H", "2i", 0.3403, 0.0214, 0.3701], ["H", "2i", 0.4032, 0.5337, 0.9113], ["H", "2i", 0.4173, 0.0414, 0.1389], ["H", "2i", 0.4477, 0.7097, 0.4979], ["H", "2i", 0.4793, 0.1184, 0.7004], ["O", "2i", 0.0713, 0.6306, 0.1702], ["O", "2i", 0.2851, 0.5058, 0.9671], ["N", "2i", 0.1263, 0.005, 0.1916], ["N", "2i", 0.1622, 0.6084, 0.7064], ["N", "2i", 0.2635, 0.7696, 0.3799], ["Cl", "2i", 0.1665, 0.1628, 0.5849], ["Cl", "2i", 0.2154, 0.1319, 0.9268], ["Cl", "2i", 0.423, 0.4318, 0.282]], "relaxed_in": "r²SCAN+rVV10", "starting_structure": "a measured one from the Crystallography Open Database"}, "ground_state": {"method": "r²SCAN+rVV10", "program": "dft", "energy_above_hull_meV_per_atom": 110, "band_gap_eV": 5.75, "magnetic_order": "none"}, "notes_on_the_results": {"notes": ["Spin–orbit coupling doesn't change the gap in r²SCAN on this structure, and so is taken not to change HSE06's."]}, "run_times": {"this_property": ["HSE06 single point with band energies (72 atoms, 12 k-points, bands at 6 k-points): 34 s on 32 vCPUs (Intel Xeon).", "r²SCAN single point, 2 runs (72 atoms): 11 s (18 k-points) and 15 s (60 k-points) on 16 vCPUs.", "r²SCAN single point with band energies, 2 runs (72 atoms, 18 k-points): 13 s (bands at 14 k-points) and 26 s (bands at 95 k-points) on 16 vCPUs (AMD EPYC).", "r²SCAN+SOC single point with band energies (72 atoms, 18 k-points, with a search for the band edges over many further k-points): 24 s on 16 vCPUs (AMD EPYC).", "Together these used 42 vCPU-minutes.", "Of these, the runs added for a study of the band edges with spin–orbit coupling (methods run: r²SCAN, r²SCAN+SOC) used 24 vCPU-minutes.", "A calculation may also rest on runs that weren't added for it."]}}